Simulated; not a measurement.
{"formula": "CoNiSi4", "space_group": "P4/mmm", "property": "Raman spectrum", "method": {"name": "harmonic modes at Γ, from force constants by perturbation theory in r²SCAN", "program": "The DFT code, with our own scripts for the modes and their symmetries", "known_error": "In our tests on 8 metals, half of 23 measured Raman lines were met within 2.1%, but three were 13 to 15% off."}, "notes": ["The lines' areas aren't calculated.", "The k-points can move a metal's low modes far: in our tests a denser mesh raised one by half in one metal, and made a large imaginary one real in another."], "caution": "Some of these results are doubtful; see the notes after them.", "values": {"lines_allowed_by_symmetry": 4, "strongest_line_cm-1": null, "strongest_line_percent_of_area": null, "strongest_line_efficiency_1e-9_per_cm_per_sr": null, "total_efficiency_1e-9_per_cm_per_sr": null, "lines": [{"frequency_cm-1": 279, "symmetry": "Eg", "kinetic_energy_and_motion": "Si 100%"}, {"frequency_cm-1": 348, "symmetry": "Eg", "kinetic_energy_and_motion": "Si 100%"}, {"frequency_cm-1": 349, "symmetry": "B1g", "kinetic_energy_and_motion": "Si 100%"}, {"frequency_cm-1": 438, "symmetry": "A1g", "kinetic_energy_and_motion": "Si 100%"}], "optical_modes_by_where_symmetry_allows_them": {"Raman": "A1g + B1g + 2Eg", "infrared": "2A2u + 3Eu", "neither Raman nor infrared": "B2u"}}, "structure": {"cell": {"a": 3.773, "c": 5.33}, "sites": [["Co", "1a", 0, 0, 0], ["Ni", "1d", 0.5, 0.5, 0.5], ["Si", "4i", 0, 0.5, 0.2458]], "relaxed_in": "r²SCAN", "starting_structure": "an ordered model of a disordered alloy, made by putting other elements into a structure from the Materials Project or the Crystallography Open Database and relaxing it with the learned potential PET-OMat"}, "ground_state": {"method": "r²SCAN", "program": "dft", "energy_above_hull_meV_per_atom": 0, "magnetic_order": "none"}, "notes_on_the_results": {"notes": ["In r²SCAN the crystal has no gap, so any laser would be in resonance.", "A separate calculation of its harmonic spectrum, by frozen waves, found no imaginary mode at its own wavevectors."]}, "run_times": {"this_property": ["r²SCAN DFPT Γ-point phonons with their ground state (6 atoms, 1,134 k-points): 1.9 min on 16 vCPUs (AMD EPYC)."]}}